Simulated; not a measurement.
{"formula": "ThPtSn", "space_group": "F-43m", "property": "lattice thermal conductivity", "of": {"temperature_K": 300}, "method": {"name": "the phonons' Boltzmann equation with three-phonon, four-phonon and isotope scattering, and wave-like tunnelling between branches, on forces from r²SCAN", "program": "The DFT code, phono3py 4.13 and FourPhonon 1.3, with our own scripts for the force constants", "known_error": "In our test of r²SCAN near 300 K on 44 crystals that are bonded in three dimensions, it lay typically 13% above single crystals' measured values and 50% above polycrystals', and one in ten was off by a factor of 2."}, "notes": ["The crystal is taken as perfectly ordered, and any mixing of its elements on one kind of site, as in a solid solution, would usually lower the conductivity, and greatly if their masses differ widely.", "The conductivity is a mean over directions, for the perfect lattice as it is at 0 K, whether or not that survives to this temperature.", "The force constants were fitted to the forces in 78 randomly displaced supercells, with Born charges found by perturbation theory with r²SCAN.", "The strongest bonds set the cubic forces' share, which says little of a loosely held atom.", "The carriers' medians are weighted by the heat that each mode carries, and that of the free path needn't be the product of the other two. These medians follow whichever modes still carry the heat, so more scattering can raise them.", "Branches are counted from the lowest at each wavevector.", "The phonons' mesh has 4,913 wavevectors, and a listed mode's share of the heat is that of all its equivalent wavevectors together. The modes nearest Γ also stand for the longer waves that the mesh misses, so their shares, and those of the lowest frequencies, depend on the mesh.", "Tunnelling between branches is in the conductivity, and is left out of the shares of the heat and of the medians.", "Wavevectors q are in the reciprocal axes of the conventional cell.", "The vibrations are calculated without spin–orbit coupling, which can shift them with such heavy atoms.", "The remaining notes are on the crystal's structure and ground state.", "In an intermetallic compound, boride, carbide or silicide of a transition metal, the gap in r²SCAN can be too wide as well as too narrow.", "With spin–orbit coupling a gap in r²SCAN is usually too narrow, so it needn't be nearer the real one than the gap without."], "values": {"conductivity_W_per_m_K": 4.1, "isotopically_pure_conductivity_W_per_m_K": 4.2, "conductivity_in_100_nm_grains_W_per_m_K": 2.9, "frequency_below_which_heat_is_carried_in_100_nm_grains_cm-1": {"50%": 71, "90%": 133}, "percent_of_heat_by_the_lowest_three_branches_in_100_nm_grains": 56, "lattice_thermal_diffusivity_mm2_per_s": 2.6, "isochoric_heat_capacity_MJ_per_m3_K": 1.55, "heat_carriers": {"median_free_path_nm": 17, "median_speed_km_per_s": 1.7, "median_lifetime_ps": 10, "percent_of_heat_capacity_that_carries_half_the_heat": 2.7}, "frequency_below_which_heat_is_carried_cm-1": {"50%": 50, "90%": 129}, "percent_of_heat_by_frequency_cm-1": {"0 to 20": 15, "20 to 40": 24, "40 to 60": 18, "60 to 80": 8, "80 to 100": 6, "100 to 120": 16, "120 to 140": 9, "over 140": 3}, "percent_of_heat_by_branch": {"1": 14, "2": 22, "3": 32, "4": 5, "5": 8, "6": 8, "7 to 9": 11}, "modes_that_carry_the_most_heat": [{"branch": 3, "at": "q = (2/17, 0, 0)", "equivalent_wavevectors": 6, "frequency_cm-1": 23, "speed_km_per_s": 4.0, "lifetime_ps": 180, "percent_of_heat": 7.6}, {"branch": 3, "at": "q = (1/17, 1/17, 1/17)", "equivalent_wavevectors": 8, "frequency_cm-1": 19, "speed_km_per_s": 3.8, "lifetime_ps": 67, "percent_of_heat": 3.7}, {"branch": 3, "at": "q = (3/17, 1/17, 1/17)", "equivalent_wavevectors": 24, "frequency_cm-1": 37, "speed_km_per_s": 3.6, "lifetime_ps": 28, "percent_of_heat": 3.0}, {"branch": 2, "at": "q = (2/17, 2/17, 0)", "equivalent_wavevectors": 12, "frequency_cm-1": 18, "speed_km_per_s": 2.1, "lifetime_ps": 120, "percent_of_heat": 2.6}, {"branch": 2, "at": "q = (1/17, 1/17, 1/17)", "equivalent_wavevectors": 8, "frequency_cm-1": 11, "speed_km_per_s": 2.1, "lifetime_ps": 140, "percent_of_heat": 2.3}, {"branch": 1, "at": "q = (1/17, 1/17, 1/17)", "equivalent_wavevectors": 8, "frequency_cm-1": 11, "speed_km_per_s": 2.1, "lifetime_ps": 140, "percent_of_heat": 2.3}, {"branch": 2, "at": "q = (3/17, 3/17, 1/17)", "equivalent_wavevectors": 24, "frequency_cm-1": 27, "speed_km_per_s": 2.0, "lifetime_ps": 52, "percent_of_heat": 1.5}, {"branch": 3, "at": "q = (2/17, 2/17, 0)", "equivalent_wavevectors": 12, "frequency_cm-1": 31, "speed_km_per_s": 3.6, "lifetime_ps": 25, "percent_of_heat": 1.5}], "heat_capacity_weighted_anharmonic_linewidth_percent_of_frequency": 1.3, "cubic_forces_at_classical_thermal_displacements_percent_of_harmonic": 14, "four_phonon_percent_of_heat_carrying_phonons_scattering": 10, "tunnelling_percent_of_conductivity": 2}, "structure": {"cell": {"a": 6.797}, "sites": [["Th", "4a", 0, 0, 0], ["Pt", "4c", 0.25, 0.25, 0.25], ["Sn", "4b", 0.5, 0.5, 0.5]], "relaxed_in": "r²SCAN", "starting_structure": "a calculated one from the Materials Project"}, "ground_state": {"method": "r²SCAN", "program": "dft", "energy_above_hull_meV_per_atom": 0, "magnetic_order": "none"}, "notes_on_the_results": {"notes": ["The conductivity would be 11% higher without four-phonon scattering, and unchanged in the relaxation-time approximation.", "Our own correction for the longest sound waves, which phono3py's mesh samples poorly, gives 8% of the conductivity.", "The grains' walls are taken to scatter every phonon. The conductivity in grains includes 0.09 W/(m K) of tunnelling, which was calculated again with the walls' scattering added to the modes' widths.", "By the fitted force constants, the lowest optical mode at Γ is 108 cm⁻¹, with 62% of its kinetic energy on Pt, 23% on Sn and 15% on Th; and the lowest mode of the waves that double the cell, at L, is 60 cm⁻¹, moving the atoms mostly across the wavevector, with 68% of its kinetic energy on Pt and 29% on Th. A mode can be low because its atoms are heavy, so these shares needn't show which atom is held most loosely.", "A separate calculation of its harmonic spectrum, by frozen waves, found no imaginary mode at its own wavevectors."]}, "run_times": {"this_property": ["Drawing of randomly displaced supercells: 1 s on 4 vCPUs (AMD EPYC).", "r²SCAN single point, 64 runs: from 17 s (18 atoms, 12 k-points) to 38 s (30 atoms, 2×2×2 k-mesh) on 4 vCPUs (AMD EPYC), summing to 30 min.", "r²SCAN single point, 18 runs: from 12 s (27 atoms, 16 k-points) to 29 s (30 atoms, 30 k-points) on 16 vCPUs (AMD EPYC), summing to 5.2 min.", "r²SCAN DFPT permittivity and Born charges with their ground state (3 atoms, 7×7×7 k-mesh, 12×12×12 k-mesh for the density and further k-points of its own for the field's response): 35 s on 4 vCPUs (AMD EPYC).", "phono3py and FourPhonon, phonon Boltzmann transport with three-phonon scattering and randomly sampled four-phonon processes, after a fit of force constants to given forces (3 atoms, 4,913 three-phonon q-points): 83 s on 16 vCPUs (AMD EPYC).", "Together these used 3.8 vCPU-hours."]}}